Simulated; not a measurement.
{"series": "Cu adatoms on Ta(110), with a solute in a quarter of its top layer", "what_changes": "the solute", "about": "These values are gathered from the members' own records, and the series may have further members that aren't given here. A pair of members is compared in the methods that have both. The methods disagree on it if two put it in opposite orders, each by more than any stated margin, and it's otherwise too close to tell if one is within that margin. Signs are counted likewise. A percentage is null where the mean size is within the margin. Agreement between methods doesn't show that they're right.", "quantities": [{"quantity": "barrier for hopping, in the easiest direction, in eV", "methods_and_checks": [{"for": ["none"], "about": "Plane-wave PAW in the DFT code. Sites and paths were searched on a learned potential that was corrected to each member's first method, and were converged in every semilocal one, while any hybrid's values are single points. A barrier for hopping is the highest saddle on the lowest route that was found from the adatom's lowest site to a copy of it, less that site's energy. On flat faces, mostly of metals, r²SCAN+rVV10's barriers have a median error of 26% against 87 measurements, which misses our mark of 20%."}, {"for": ["Mg", "Al", "Si", "Ti", "Cr", "Mn", "Co", "Ni", "Cu", "Zn", "Ga", "Ge", "Zr", "Mo", "Ru", "Pd", "Ag", "In", "Sn", "Sb", "W", "Ir", "Pt", "Au", "Pb", "Bi"], "about": "Plane-wave PAW in the DFT code. Sites and paths were searched on a learned potential that was corrected to each member's first method, and were converged in every semilocal one, while any hybrid's values are single points. A barrier for hopping is the highest saddle on the lowest route that was found from the adatom's lowest site to a copy of it, less that site's energy. On flat faces, mostly of metals, r²SCAN+rVV10's barriers have a median error of 26% against 87 measurements, which misses our mark of 20%. No strained, capped, alloyed or partly covered metal was among them."}], "members": [{"member": "none", "r²SCAN+rVV10": 0.317, "PBEsol": 0.341, "RPBE": 0.285}, {"member": "Mg", "r²SCAN+rVV10": 0.778, "PBEsol": 0.802, "RPBE": 0.681}, {"member": "Al", "r²SCAN+rVV10": 0.533, "PBEsol": 0.508, "RPBE": 0.431}, {"member": "Si", "note": "Its own record lists a doubt.", "r²SCAN+rVV10": 0.693, "PBEsol": 0.689, "RPBE": 0.497}, {"member": "Ti", "note": "Its own record lists a doubt.", "PBEsol": 0.359, "r²SCAN+rVV10": 0.393, "RPBE": 0.323}, {"member": "Cr", "note": "Its own record lists a doubt.", "PBEsol": 0.619, "r²SCAN+rVV10": 0.492, "RPBE": 0.498}, {"member": "Mn", "note": "Its own record lists a doubt. In PBEsol its slab has a lower, reconstructed top layer, from which any adsorption energy counts.", "PBEsol": 0.661, "r²SCAN+rVV10": 0.536, "RPBE": 0.495}, {"member": "Co", "note": "Its own record lists a doubt.", "PBEsol": 0.662, "r²SCAN+rVV10": 0.572, "RPBE": 0.475}, {"member": "Ni", "note": "Its own record lists a doubt.", "PBEsol": 0.616, "r²SCAN+rVV10": 0.613, "RPBE": 0.437}, {"member": "Cu", "r²SCAN+rVV10": 0.53, "PBEsol": 0.53, "RPBE": 0.364}, {"member": "Zn", "note": "Its own record lists a doubt, and the adatom is only metastable on the surface. A rearranged structure has an adsorption energy of -4.06 eV in r²SCAN+rVV10.", "r²SCAN+rVV10": 0.511, "PBEsol": 0.492, "RPBE": 0.41}, {"member": "Ga", "note": "Its own record lists a doubt.", "r²SCAN+rVV10": 0.557, "PBEsol": 0.517, "RPBE": 0.417}, {"member": "Ge", "note": "Its own record lists a doubt, and the adatom is only metastable on the surface. In r²SCAN+rVV10 its slab has a lower, reconstructed top layer, from which any adsorption energy counts.", "r²SCAN+rVV10": 0.509, "PBEsol": 0.512, "RPBE": 0.366}, {"member": "Zr", "note": "Its own record lists a doubt.", "r²SCAN+rVV10": 0.698, "PBEsol": 0.692, "RPBE": 0.604}, {"member": "Mo", "note": "Its own record lists a doubt.", "r²SCAN+rVV10": 0.414, "PBEsol": 0.448, "RPBE": 0.356}, {"member": "Ru", "r²SCAN+rVV10": 0.488, "PBEsol": 0.507, "RPBE": 0.378}, {"member": "Pd", "r²SCAN+rVV10": 0.423, "PBEsol": 0.425, "RPBE": 0.424}, {"member": "Ag", "r²SCAN+rVV10": 0.59, "PBEsol": 0.596, "RPBE": 0.599}, {"member": "In", "r²SCAN+rVV10": 0.767, "PBEsol": 0.773, "RPBE": 0.699}, {"member": "Sn", "r²SCAN+rVV10": 0.761, "PBEsol": 0.767, "RPBE": 0.704}, {"member": "Sb", "note": "Its own record lists a doubt, and the adatom is only metastable on the surface. A rearranged structure has an adsorption energy of -4.19 eV in r²SCAN+rVV10. In r²SCAN+rVV10 and RPBE its slab has a lower, reconstructed top layer, from which any adsorption energy counts.", "r²SCAN+rVV10": 0.614, "PBEsol": 0.665, "RPBE": 0.561}, {"member": "W", "r²SCAN+rVV10": 0.51, "PBEsol": 0.527, "RPBE": 0.434}, {"member": "Ir", "r²SCAN+rVV10": 0.525, "PBEsol": 0.534, "RPBE": 0.397}, {"member": "Pt", "r²SCAN+rVV10": 0.492, "PBEsol": 0.493, "RPBE": 0.364}, {"member": "Au", "r²SCAN+rVV10": 0.514, "PBEsol": 0.511, "RPBE": 0.527}, {"member": "Pb", "r²SCAN+rVV10": 0.873, "PBEsol": 0.873, "RPBE": 0.784}, {"member": "Bi", "note": "Its own record lists a doubt, and the adatom is only metastable on the surface. A rearranged structure has an adsorption energy of -4.42 eV in r²SCAN+rVV10. In r²SCAN+rVV10, PBEsol and RPBE its slab has a lower, reconstructed top layer, from which any adsorption energy counts.", "r²SCAN+rVV10": 0.786, "PBEsol": 0.827, "RPBE": 0.706}], "agreement": {"margin": 0.02, "all methods": {"on_each_member's_sign": {"agree": 27, "disagree": 0}, "on_each_pair's_order": {"agree": 245, "disagree": 33, "too_close_to_tell": 73}}, "PBEsol against r²SCAN+rVV10": {"on_each_member's_sign": {"agree": 27, "disagree": 0}, "on_each_pair's_order": {"agree": 278, "disagree": 10, "too_close_to_tell": 63}, "mean_difference": 0.0169, "mean_absolute_difference_as_percent_of_the_mean_size": 4.6, "mean_absolute_difference_in_changes_between_members_as_percent_of_their_mean_size": 27.4}, "RPBE against r²SCAN+rVV10": {"on_each_member's_sign": {"agree": 27, "disagree": 0}, "on_each_pair's_order": {"agree": 262, "disagree": 23, "too_close_to_tell": 66}, "mean_difference": -0.0842, "mean_absolute_difference_as_percent_of_the_mean_size": 15.0, "mean_absolute_difference_in_changes_between_members_as_percent_of_their_mean_size": 42.4}}}, {"quantity": "adsorption energy, in eV", "methods_and_checks": ["Plane-wave PAW in the DFT code. Sites and paths were searched on a learned potential that was corrected to each member's first method, and were converged in every semilocal one, while any hybrid's values are single points. An adsorption energy is from the clean slab and the free atom, and is negative where the atom binds. Against 26 measured adsorption energies of metal atoms, nearly all on metals, r²SCAN+rVV10's median error is 26% (0.53 eV; always guessing the measured median gives 15%), and it binds too strongly in 21. That misses our mark of 10%."], "members": [{"member": "none", "r²SCAN+rVV10": -4.114, "PBEsol": -4.018, "RPBE": -3.279}, {"member": "Mg", "r²SCAN+rVV10": -4.059, "PBEsol": -4.013, "RPBE": -3.259}, {"member": "Al", "r²SCAN+rVV10": -3.951, "PBEsol": -3.893, "RPBE": -3.139}, {"member": "Si", "note": "Its own record lists a doubt.", "r²SCAN+rVV10": -4.132, "PBEsol": -4.07, "RPBE": -3.236}, {"member": "Ti", "note": "Its own record lists a doubt.", "PBEsol": -4.032, "r²SCAN+rVV10": -4.105, "RPBE": -3.3}, {"member": "Cr", "note": "Its own record lists a doubt.", "PBEsol": -4.092, "r²SCAN+rVV10": -4.012, "RPBE": -3.309}, {"member": "Mn", "note": "Its own record lists a doubt. In PBEsol its slab has a lower, reconstructed top layer, from which any adsorption energy counts.", "PBEsol": -4.082, "r²SCAN+rVV10": -4.082, "RPBE": -3.271}, {"member": "Co", "note": "Its own record lists a doubt.", "PBEsol": -3.985, "r²SCAN+rVV10": -4.025, "RPBE": -3.145}, {"member": "Ni", "note": "Its own record lists a doubt.", "PBEsol": -3.938, "r²SCAN+rVV10": -3.993, "RPBE": -3.103}, {"member": "Cu", "r²SCAN+rVV10": -3.926, "PBEsol": -3.861, "RPBE": -3.041}, {"member": "Zn", "note": "Its own record lists a doubt, and the adatom is only metastable on the surface. A rearranged structure has an adsorption energy of -4.06 eV in r²SCAN+rVV10.", "r²SCAN+rVV10": -3.914, "PBEsol": -3.837, "RPBE": -3.096}, {"member": "Ga", "note": "Its own record lists a doubt.", "r²SCAN+rVV10": -3.905, "PBEsol": -3.819, "RPBE": -3.061}, {"member": "Ge", "note": "Its own record lists a doubt, and the adatom is only metastable on the surface. In r²SCAN+rVV10 its slab has a lower, reconstructed top layer, from which any adsorption energy counts.", "r²SCAN+rVV10": -3.906, "PBEsol": -3.834, "RPBE": -3.015}, {"member": "Zr", "note": "Its own record lists a doubt.", "r²SCAN+rVV10": -4.216, "PBEsol": -4.097, "RPBE": -3.371}, {"member": "Mo", "note": "Its own record lists a doubt.", "r²SCAN+rVV10": -4.001, "PBEsol": -3.948, "RPBE": -3.176}, {"member": "Ru", "r²SCAN+rVV10": -3.945, "PBEsol": -3.891, "RPBE": -3.086}, {"member": "Pd", "r²SCAN+rVV10": -3.843, "PBEsol": -3.768, "RPBE": -3.018}, {"member": "Ag", "r²SCAN+rVV10": -3.881, "PBEsol": -3.804, "RPBE": -3.085}, {"member": "In", "r²SCAN+rVV10": -3.867, "PBEsol": -3.832, "RPBE": -3.062}, {"member": "Sn", "r²SCAN+rVV10": -3.713, "PBEsol": -3.698, "RPBE": -2.93}, {"member": "Sb", "note": "Its own record lists a doubt, and the adatom is only metastable on the surface. A rearranged structure has an adsorption energy of -4.19 eV in r²SCAN+rVV10. In r²SCAN+rVV10 and RPBE its slab has a lower, reconstructed top layer, from which any adsorption energy counts.", "r²SCAN+rVV10": -3.627, "PBEsol": -3.652, "RPBE": -2.838}, {"member": "W", "r²SCAN+rVV10": -4.115, "PBEsol": -4.043, "RPBE": -3.267}, {"member": "Ir", "r²SCAN+rVV10": -3.925, "PBEsol": -3.86, "RPBE": -3.052}, {"member": "Pt", "r²SCAN+rVV10": -3.891, "PBEsol": -3.815, "RPBE": -3.001}, {"member": "Au", "r²SCAN+rVV10": -3.821, "PBEsol": -3.736, "RPBE": -3.016}, {"member": "Pb", "r²SCAN+rVV10": -3.647, "PBEsol": -3.638, "RPBE": -2.858}, {"member": "Bi", "note": "Its own record lists a doubt, and the adatom is only metastable on the surface. A rearranged structure has an adsorption energy of -4.42 eV in r²SCAN+rVV10. In r²SCAN+rVV10, PBEsol and RPBE its slab has a lower, reconstructed top layer, from which any adsorption energy counts.", "r²SCAN+rVV10": -3.542, "PBEsol": -3.597, "RPBE": -2.765}], "agreement": {"margin": 0.02, "all methods": {"on_each_member's_sign": {"agree": 27, "disagree": 0}, "on_each_pair's_order": {"agree": 282, "disagree": 26, "too_close_to_tell": 43}}, "PBEsol against r²SCAN+rVV10": {"on_each_member's_sign": {"agree": 27, "disagree": 0}, "on_each_pair's_order": {"agree": 306, "disagree": 8, "too_close_to_tell": 37}, "mean_difference": 0.0483, "mean_absolute_difference_as_percent_of_the_mean_size": 1.5, "mean_absolute_difference_in_changes_between_members_as_percent_of_their_mean_size": 26.1}, "RPBE against r²SCAN+rVV10": {"on_each_member's_sign": {"agree": 27, "disagree": 0}, "on_each_pair's_order": {"agree": 287, "disagree": 17, "too_close_to_tell": 47}, "mean_difference": 0.829, "mean_absolute_difference_as_percent_of_the_mean_size": 21.1, "mean_absolute_difference_in_changes_between_members_as_percent_of_their_mean_size": 28.0}}}, {"quantity": "barrier for exchange with a surface atom, in eV"}]}